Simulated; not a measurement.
{"formula": "NiPd3Te8", "space_group": "C2/m", "property": "band gap", "method": {"name": "HSE06, without phonons or spin–orbit coupling, but for the values that name the coupling", "program": "dft", "known_error": "In our tests HSE06 closed several narrow gaps, of up to 0.3 eV, and an optical one of 0.75 eV. A zero can also be false where the real crystal has a lower symmetry."}, "notes": ["The calculation keeps the crystal's symmetry, so it could miss a gap that needs orbitals or charges to order, or atoms to pair."], "structure": {"cell": {"a": 10.354, "b": 8.017, "c": 8.659, "beta": 126.72}, "sites": [["Ni", "2a", 0, 0, 0], ["Pd", "2b", 0, 0.5, 0], ["Pd", "4f", 0.25, 0.25, 0.5], ["Te", "4i", 0.0316, 0, 0.321], ["Te", "4i", 0.4675, 0, 0.6668], ["Te", "8j", 0.2096, 0.2412, 0.1603]], "relaxed_in": "r²SCAN+rVV10", "starting_structure": "a calculated one from the Alexandria database"}, "values": {"band_gap_eV": 0.0, "band_gap_with_spin_orbit_eV": 0.0}, "ground_state": {"method": "r²SCAN+rVV10", "program": "dft", "energy_above_hull_meV_per_atom": 4, "band_gap_eV": 0.0, "band_gap_with_spin_orbit_eV": 0.0, "magnetic_order": "none"}, "notes_on_the_results": {"notes": ["When HSE06 is made self-consistent with spin–orbit coupling, there is still no gap."]}, "run_times": {"this_property": ["HSE06 single point with band energies (12 atoms, 60 k-points, bands at 12 k-points): 52 s on 16 vCPUs (AMD EPYC).", "HSE06 single point (12 atoms, 60 k-points): 30 s on 16 vCPUs (AMD EPYC).", "r²SCAN+SOC single point with band energies (12 atoms, 100 k-points, with a search for the band edges over many further k-points): 57 s on 16 vCPUs (AMD EPYC).", "HSE06+SOC single point with band energies (12 atoms, 60 k-points, bands at 3 k-points): 8.2 min on 16 vCPUs (AMD EPYC).", "r²SCAN single point (12 atoms, 36 k-points): 13 s on 4 vCPUs (AMD EPYC).", "r²SCAN single point (12 atoms, 288 k-points): 17 s on 16 vCPUs (AMD EPYC).", "r²SCAN single point with band energies (12 atoms, 160 k-points, bands at 221 k-points): 35 s on 16 vCPUs (AMD EPYC).", "Together these used 3.0 vCPU-hours."]}}